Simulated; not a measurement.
{"formula": "TlAcI4", "space_group": "C2/m", "property": "band gap", "method": {"name": "HSE06, without phonons or spin–orbit coupling, but for the values that name the coupling", "program": "dft", "known_error": "In our tests on 150 semiconductors to which it gave 1 to 4 eV, HSE06 missed the measured gap by 0.3 eV on average, and was up to about 1 eV too narrow in ionic ones."}, "notes": ["The change that spin–orbit coupling makes to the gap is from HSE06 made self-consistent with it.", "In our tests on five halides of Tl or Pb, HSE06's gap with the coupling was 0.4 to 1.0 eV narrower than the measured one.", "Coordinates of k are in the reciprocal axes of the conventional cell."], "structure": {"cell": {"a": 13.89, "b": 4.886, "c": 8.687, "beta": 102.42}, "sites": [["Tl", "2a", 0, 0, 0], ["Ac", "2d", 0, 0.5, 0.5], ["I", "4i", 0.132, 0, 0.3923], ["I", "4i", 0.3669, 0, 0.1477]], "relaxed_in": "r²SCAN+rVV10", "starting_structure": "a calculated one from the Alexandria database"}, "values": {"band_gap_eV": 3.07, "gap_type": "indirect", "valence_top_at": "zone-boundary point k = (0, 0, 0.5)", "conduction_bottom_at": "zone-boundary point k = (1, 0, 0)", "least_direct_gap_eV": 3.25, "least_direct_gap_at": "zone-boundary point k = (1, 0, −0.5)", "band_gap_with_spin_orbit_eV": 2.95, "least_direct_gap_with_spin_orbit_eV": 3.1}, "ground_state": {"method": "r²SCAN+rVV10", "program": "dft", "energy_above_hull_meV_per_atom": 94, "band_gap_eV": 2.65, "band_gap_with_spin_orbit_eV": 2.55, "magnetic_order": "none"}, "run_times": {"this_property": ["HSE06 single point with band energies, 2 runs (6 atoms): 23 s (16 k-points, bands at 2 k-points) and 29 s (36 k-points, bands at 3 k-points) on 16 vCPUs (Intel Xeon).", "HSE06+SOC single point with band energies (6 atoms, 16 k-points, bands at 2 k-points): 4.9 min on 32 vCPUs (Intel Xeon).", "Together these used 2.8 vCPU-hours."]}}